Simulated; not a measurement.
{"formula": "TbNiGe3", "space_group": "Cmmm", "property": "plasma frequency and Fermi velocity", "method": {"name": "r²SCAN", "program": "Our DFT code and BoltzTraP2 26.3.1", "known_error": "In our tests on 28 metals, its plasma frequencies missed the measured ones by 13% in the median and were mostly too high, most of all in the magnets Fe and FeSn, at 1.7 and 2.6 times the measured."}, "notes": ["BoltzTraP2 interpolated the bands from 1410 irreducible k-points. The sums over the Fermi surface are at 300 K, without spin–orbit coupling. The plasma frequency is Drude's, unscreened. All electrons are taken to have one mean free path λ, which isn't calculated. Correlations that make electrons heavier are left out.", "The remaining notes are on the crystal's structure and ground state.", "Tb is calculated as trivalent, with its 4f electrons held in the core, so their moment and levels are left out. Its PAW file is pslibrary's, regenerated with an added f projector that was set by agreement with VASP."], "values": {"plasma_frequency_eV": 4.13, "rms_fermi_velocity_1e5_m_per_s": 6.95, "resistivity_times_mean_free_path_1e-16_ohm_m2": 21.4, "lowest_plasma_frequency_eV": 2.53, "highest_plasma_frequency_eV": 4.83, "resistivity_times_mean_free_path_along_best_axis_1e-16_ohm_m2": 15.8, "resistivity_times_mean_free_path_along_worst_axis_1e-16_ohm_m2": 53.9}, "structure": {"cell": {"a": 4.074, "b": 21.484, "c": 4.08}, "sites": [["Tb", "4i", 0, 0.1684, 0], ["Ni", "4j", 0, 0.39, 0.5], ["Ge", "4i", 0, 0.4428, 0], ["Ge", "4j", 0, 0.0574, 0.5], ["Ge", "4j", 0, 0.2836, 0.5]], "relaxed_in": "r²SCAN", "starting_structure": "a calculated one from the Materials Project"}, "ground_state": {"method": "r²SCAN", "program": "our DFT code", "energy_above_hull_meV_per_atom": 0, "magnetic_order_without_4f_moments": "none"}, "notes_on_the_results": {"notes": ["The plasma frequency is 4.83 eV along a, 4.62 along c and 2.53 along b, with a root mean square of 4.13. On their own k-mesh, these sums have 0.24 states per eV and atom at the Fermi level.", "The resistivity times λ is 15.8 × 10⁻¹⁶ Ω m² along a, 17.1 along c and 53.9 along b, with a harmonic mean of 21.4."]}, "run_times": {"this_property": ["Our DFT code, r²SCAN single point with band energies, 7 runs (10 atoms, 240 k-points): from 12 s (bands at 96 k-points) to 48 s (bands at 1,410 k-points) on 16 vCPUs (AMD EPYC), summing to 2.7 min.", "BoltzTraP2, band interpolation and Boltzmann transport, 4 runs (10 atoms, 5 bands): from 4 s (96 irreducible k-points) to 13 s (1,410 irreducible k-points) on 4 vCPUs (AMD EPYC), summing to 26 s.", "Together these used 45 vCPU-minutes."]}}